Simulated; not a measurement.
{"material": "amorphous HfO₂ on SiGe", "family": "amorphous insulators on silicon, germanium and other cubic channels", "design": {"channel": "SiGe", "host": "Hf", "guest": "Hf", "share": 0.4, "nitrogen": 0}, "what": "one periodic stack of amorphous HfO₂ and SiGe(001), with two interfaces", "formula": "Hf38Ge44O92Si44", "method": "A stack is periodic, with two abrupt interfaces on SiGe(001), and has no native oxide, interlayer, hydrogen or fixed charge. The insulator has just enough extra anions to take the electrons of the faces' cut bonds. The channel is an unstrained, ordered cell of eight atoms, and not a random alloy. The insulator was melted and quenched between the faces by the learned potential PET-MAD, with every mass set to 25 u, under restraints that keep the channel whole, its back bonds free of anions, the anions apart and the film unpolarised. Then r²SCAN relaxed it for up to about eight steps at one k-point, with the channel's inner planes held, and lined up the two sides by the potentials at their atoms. The insulator's edges are medians over 6 cells of the glass alone, which PET-MAD quenched and r²SCAN relaxed. They are from PBE0 with 1/ε∞ of exact exchange, in one snapshot of PET-MAD's zero-point and 300 K vibrations. The channel's edges are HSE06's at r²SCAN's lattice, with the valence edge raised as spin–orbit coupling raises r²SCAN's. The code is our DFT code, but for the channel's lattice and spin–orbit shift and the glass's ε∞, which are VASP's.", "check_against_measurements": {"summary": "This method failed its check, against internal photoemission from one group on 12 channels and photoemission from seven groups on silicon. Between channels, a change in the insulator's conduction edge over the channel's valence edge was 0.68 eV off (root mean square), where 0.5 was allowed and predicting no change gives 0.70. A change of insulator was 0.69 eV off for electrons, against 0.64, and 0.87 for holes, against 0.92. Without silica, both were about twice as far off as predicting no change. Against internal photoemission, the conduction edges of insulators other than silica lay 0.5 eV too low on silicon, on average, and 0.5 eV too high on germanium. Barriers for holes were 0.7 eV too high on average, and Al₂O₃'s and HfO₂'s on silicon 0.9 to 2.3 eV too high. Nine of the alloy channels weren't compared, SiGe among them. The channel's gap, which the barrier for electrons subtracts, is unchecked, as are the density, the permittivity and the bonds.", "properties": {}}, "caveats": ["The potential feels no long-range field, and it sets where the ions near the interface end up, and so the interface's dipole. Melting eight pairs again in r²SCAN moved their mean barriers by up to 0.7 eV, and the standard errors leave that out.", "A stack has a gap if r²SCAN gives it over 0.3 eV at its one k-point. The others are averaged in, and the mean is unsound if they are the majority.", "By our own rule, a cell is partly crystallised if its cations' strongest Bragg peak is over half a perfect crystal's. Glassy ones have 0.15 to 0.4 of it, and some lie between.", "The hybrid's gaps of these glasses can miss those of real films by about 2 eV either way. Silica's is 9.9 eV against a measured 8.9 (Afanas'ev and Stesmans, 2000)."], "this_stack": {"electron_barrier_ev": 2.322, "hole_barrier_ev": 3.03, "r2scan_gap_at_one_k_point_ev": 0.768}, "mean_of_all_stacks": {"electron_barrier_ev": 1.973, "hole_barrier_ev": 3.378, "percent_with_a_gap": 100.0}, "partly_crystallised": false, "strongest_bragg_peak_of_the_cations": 0.165, "mean_atom_of_the_channel_faces": {"bonds_to_insulator_anions": 1.938, "bonds_to_insulator_cations": 0.0, "bonds_along_the_face": 0.125, "share_with_under_four_bonds": 0.0}, "largest_force_left_ev_angstrom": 0.097, "quench_ps": 13.8, "structure_from_learned_potential": {"lattice_angstrom": [[11.106, 0.0, 0.0], [0.0, 11.106, 0.0], [0.0, 0.0, 29.839]], "sites_fractional": [["Si", 0.0425, 0.0373, 0.4624], ["Ge", 0.2062, 0.2013, 0.4603], ["Si", 0.9888, 0.4819, 0.4728], ["Ge", 0.2627, 0.7765, 0.4641], ["Si", 0.4787, 0.9564, 0.4919], ["Ge", 0.7817, 0.2719, 0.4644], ["Si", 0.5378, 0.5273, 0.4731], ["Ge", 0.7417, 0.749, 0.4683], ["Si", 0.121, 0.3747, 0.4213], ["Ge", 0.3792, 0.1214, 0.4173], ["Si", 0.1219, 0.8815, 0.4166], ["Ge", 0.3889, 0.6271, 0.4241], ["Si", 0.625, 0.3811, 0.4223], ["Ge", 0.8899, 0.1297, 0.417], ["Si", 0.6116, 0.8942, 0.4263], ["Ge", 0.8884, 0.6278, 0.4235], ["Si", 0.0077, 0.2561, 0.3707], ["Ge", 0.2497, 0.0011, 0.3702], ["Si", 0.0023, 0.7505, 0.373], ["Ge", 0.2517, 0.5034, 0.3762], ["Si", 0.5069, 0.2536, 0.374], ["Ge", 0.7467, 0.003, 0.3756], ["Si", 0.5069, 0.7562, 0.3753], ["Ge", 0.7517, 0.5057, 0.3748], ["Si", 0.1223, 0.125, 0.3257], ["Ge", 0.3778, 0.375, 0.3257], ["Si", 0.1223, 0.625, 0.3257], ["Ge", 0.3778, 0.875, 0.3257], ["Si", 0.6223, 0.125, 0.3257], ["Ge", 0.8778, 0.375, 0.3257], ["Si", 0.6223, 0.625, 0.3257], ["Ge", 0.8778, 0.875, 0.3257], ["Si", 0.0027, 0.0, 0.2792], ["Ge", 0.2472, 0.25, 0.2792], ["Si", 0.0027, 0.5, 0.2792], ["Ge", 0.2472, 0.75, 0.2792], ["Si", 0.5027, 0.0, 0.2792], ["Ge", 0.7472, 0.25, 0.2792], ["Si", 0.5027, 0.5, 0.2792], ["Ge", 0.7472, 0.75, 0.2792], ["Si", 0.1223, 0.375, 0.2326], ["Ge", 0.3778, 0.125, 0.2326], ["Si", 0.1223, 0.875, 0.2326], ["Ge", 0.3778, 0.625, 0.2326], ["Si", 0.6223, 0.375, 0.2326], ["Ge", 0.8778, 0.125, 0.2326], ["Si", 0.6223, 0.875, 0.2326], ["Ge", 0.8778, 0.625, 0.2326], ["Si", 0.0027, 0.25, 0.1861], ["Ge", 0.2472, 0.0, 0.1861], ["Si", 0.0027, 0.75, 0.1861], ["Ge", 0.2472, 0.5, 0.1861], ["Si", 0.5027, 0.25, 0.1861], ["Ge", 0.7472, 0.0, 0.1861], ["Si", 0.5027, 0.75, 0.1861], ["Ge", 0.7472, 0.5, 0.1861], ["Si", 0.1223, 0.125, 0.1396], ["Ge", 0.3778, 0.375, 0.1396], ["Si", 0.1223, 0.625, 0.1396], ["Ge", 0.3778, 0.875, 0.1396], ["Si", 0.6223, 0.125, 0.1396], ["Ge", 0.8778, 0.375, 0.1396], ["Si", 0.6223, 0.625, 0.1396], ["Ge", 0.8778, 0.875, 0.1396], ["Si", 0.0027, 0.0027, 0.0911], ["Ge", 0.2444, 0.2548, 0.0945], ["Si", 0.0054, 0.5009, 0.092], ["Ge", 0.2506, 0.7479, 0.091], ["Si", 0.5032, 0.0017, 0.0933], ["Ge", 0.7507, 0.2474, 0.0893], ["Si", 0.5096, 0.4938, 0.0955], ["Ge", 0.7447, 0.7523, 0.0941], ["Si", 0.1249, 0.3761, 0.0447], ["Ge", 0.3877, 0.1421, 0.0515], ["Si", 0.1323, 0.8858, 0.0452], ["Ge", 0.3905, 0.6148, 0.0499], ["Si", 0.6256, 0.3809, 0.0448], ["Ge", 0.8813, 0.1251, 0.0394], ["Si", 0.6158, 0.8714, 0.0467], ["Ge", 0.8874, 0.6388, 0.0494], ["Si", 0.028, 0.2391, 0.9958], ["Ge", 0.2488, 0.0418, 0.0026], ["Si", 0.9905, 0.7787, 0.0025], ["Ge", 0.2837, 0.4758, 0.0001], ["Si", 0.4894, 0.2712, 0.0001], ["Ge", 0.7585, 0.9672, 0.996], ["Si", 0.5107, 0.7301, 0.0012], ["Ge", 0.7389, 0.5371, 0.004], ["O", 0.2806, 0.1596, 0.7893], ["Hf", 0.3298, 0.9175, 0.6134], ["Hf", 0.5429, 0.4582, 0.5866], ["O", 0.2766, 0.004, 0.5606], ["Hf", 0.253, 0.6392, 0.6583], ["Hf", 0.8993, 0.3957, 0.9007], ["O", 0.1322, 0.0137, 0.6368], ["O", 0.794, 0.8488, 0.6242], ["O", 0.3989, 0.6757, 0.699], ["Hf", 0.2439, 0.7243, 0.9337], ["Hf", 0.2584, 0.0087, 0.8893], ["O", 0.5967, 0.7906, 0.7004], ["O", 0.3487, 0.746, 0.7767], ["O", 0.4283, 0.3162, 0.5958], ["O", 0.1307, 0.7075, 0.8778], ["O", 0.4624, 0.5876, 0.8203], ["O", 0.4209, 0.0806, 0.6251], ["O", 0.6421, 0.6263, 0.4815], ["O", 0.2536, 0.9014, 0.8303], ["Hf", 0.1629, 0.7413, 0.812], ["Hf", 0.3834, 0.5573, 0.7564], ["O", 0.3538, 0.3793, 0.7731], ["Hf", 0.2845, 0.3724, 0.6375], ["Hf", 0.1175, 0.6485, 0.5642], ["O", 0.3468, 0.6877, 0.8804], ["O", 0.0433, 0.5392, 0.5178], ["O", 0.5044, 0.0323, 0.7203], ["O", 0.7905, 0.1766, 0.7988], ["O", 0.9037, 0.2873, 0.6115], ["O", 0.303, 0.8823, 0.684], ["Hf", 0.6854, 0.3207, 0.832], ["O", 0.62, 0.644, 0.5948], ["O", 0.6702, 0.1999, 0.7204], ["O", 0.0108, 0.2862, 0.8596], ["Hf", 0.639, 0.0488, 0.7778], ["O", 0.8425, 0.4095, 0.6988], ["Hf", 0.1525, 0.0262, 0.7907], ["O", 0.7633, 0.4021, 0.7784], ["O", 0.757, 0.1967, 0.5145], ["O", 0.5205, 0.3702, 0.8574], ["Hf", 0.6309, 0.8232, 0.576], ["O", 0.9865, 0.988, 0.5098], ["O", 0.1346, 0.2949, 0.6759], ["O", 0.5711, 0.5583, 0.7342], ["Hf", 0.4073, 0.5109, 0.8782], ["O", 0.8982, 0.9823, 0.8882], ["O", 0.7941, 0.2505, 0.88], ["Hf", 0.9275, 0.1304, 0.8477], ["O", 0.6722, 0.9626, 0.9438], ["O", 0.4988, 0.4773, 0.5214], ["O", 0.9103, 0.0613, 0.6041], ["O", 0.7231, 0.9919, 0.5621], ["O", 0.0035, 0.5084, 0.8679], ["O", 0.8245, 0.75, 0.9031], ["O", 0.8838, 0.3862, 0.4849], ["Hf", 0.1181, 0.4204, 0.8286], ["Hf", 0.4513, 0.851, 0.7264], ["O", 0.5351, 0.544, 0.9203], ["Hf", 0.9926, 0.8158, 0.8972], ["O", 0.2054, 0.7258, 0.5155], ["O", 0.0933, 0.7212, 0.6748], ["O", 0.7599, 0.977, 0.7321], ["O", 0.384, 0.1484, 0.8798], ["Hf", 0.8918, 0.8649, 0.7684], ["Hf", 0.9189, 0.7208, 0.6468], ["O", 0.7624, 0.9235, 0.812], ["O", 0.7972, 0.5083, 0.949], ["O", 0.7486, 0.4796, 0.8653], ["Hf", 0.4508, 0.7882, 0.8368], ["O", 0.1948, 0.5702, 0.7954], ["O", 0.3399, 0.0318, 0.9537], ["O", 0.6234, 0.0488, 0.8641], ["O", 0.2672, 0.2512, 0.5112], ["Hf", 0.1256, 0.9186, 0.6922], ["O", 0.8896, 0.8718, 0.9816], ["Hf", 0.7293, 0.9035, 0.8776], ["O", 0.3482, 0.9132, 0.4728], ["Hf", 0.3971, 0.2608, 0.8256], ["Hf", 0.8285, 0.2541, 0.7349], ["O", 0.9296, 0.5657, 0.6128], ["Hf", 0.5145, 0.06, 0.9172], ["Hf", 0.3508, 0.1639, 0.5593], ["O", 0.8359, 0.6935, 0.7627], ["O", 0.0547, 0.7135, 0.9597], ["O", 0.1162, 0.0803, 0.8564], ["O", 0.6963, 0.3534, 0.5839], ["O", 0.4948, 0.8403, 0.6185], ["O", 0.4765, 0.0872, 0.5154], ["O", 0.2012, 0.241, 0.5987], ["O", 0.9166, 0.1452, 0.6889], ["O", 0.107, 0.8575, 0.7596], ["O", 0.7757, 0.6295, 0.6753], ["Hf", 0.8909, 0.9156, 0.5586], ["O", 0.9983, 0.7796, 0.5849], ["O", 0.2624, 0.5464, 0.9469], ["Hf", 0.8109, 0.4413, 0.632], ["O", 0.2659, 0.4851, 0.7009], ["O", 0.973, 0.0427, 0.7893], ["O", 0.3852, 0.3602, 0.9808], ["O", 0.0879, 0.3286, 0.7718], ["O", 0.4242, 0.9143, 0.8874], ["O", 0.6312, 0.4652, 0.6509], ["Hf", 0.808, 0.0064, 0.6678], ["Hf", 0.6908, 0.6116, 0.9041], ["O", 0.5211, 0.9046, 0.7898], ["O", 0.6784, 0.1185, 0.638], ["O", 0.5523, 0.1921, 0.9616], ["O", 0.5267, 0.8498, 0.5241], ["O", 0.9693, 0.3138, 0.9557], ["O", 0.1622, 0.0785, 0.7254], ["O", 0.6133, 0.7573, 0.868], ["O", 0.4163, 0.5384, 0.63], ["O", 0.1859, 0.5212, 0.6108], ["O", 0.1548, 0.8964, 0.9251], ["O", 0.3786, 0.2697, 0.687], ["Hf", 0.0527, 0.1815, 0.6324], ["O", 0.9888, 0.8101, 0.828], ["Hf", 0.5174, 0.1568, 0.6735], ["Hf", 0.5641, 0.6386, 0.6632], ["Hf", 0.2284, 0.2751, 0.7343], ["O", 0.938, 0.8818, 0.6943], ["O", 0.1318, 0.1423, 0.9812], ["O", 0.276, 0.385, 0.8602], ["O", 0.5556, 0.204, 0.8003], ["Hf", 0.7666, 0.1777, 0.5793], ["O", 0.7841, 0.7884, 0.5255], ["Hf", 0.7513, 0.5518, 0.7375], ["O", 0.6389, 0.6644, 0.9824], ["O", 0.2481, 0.7512, 0.6045], ["O", 0.4005, 0.7691, 0.9686]]}, "structure_after_r2scan": {"lattice_angstrom": [[11.106, 0.0, 0.0], [0.0, 11.106, 0.0], [0.0, 0.0, 29.839]], "sites_fractional": [["Si", 0.0344, 0.0287, 0.4623], ["Ge", 0.1943, 0.1945, 0.4618], ["Si", 0.9841, 0.4765, 0.4703], ["Ge", 0.2587, 0.771, 0.4625], ["Si", 0.476, 0.9473, 0.4897], ["Ge", 0.7788, 0.2661, 0.4636], ["Si", 0.532, 0.5197, 0.4709], ["Ge", 0.7349, 0.7407, 0.4666], ["Si", 0.1194, 0.3704, 0.4197], ["Ge", 0.362, 0.1314, 0.4145], ["Si", 0.1177, 0.8761, 0.4167], ["Ge", 0.3849, 0.6229, 0.424], ["Si", 0.6229, 0.3743, 0.4228], ["Ge", 0.8867, 0.1264, 0.4168], ["Si", 0.6115, 0.8892, 0.4241], ["Ge", 0.8845, 0.624, 0.4218], ["Si", 0.0043, 0.2524, 0.3701], ["Ge", 0.2453, 0.9957, 0.3699], ["Si", 0.9997, 0.7482, 0.3721], ["Ge", 0.2499, 0.5008, 0.3755], ["Si", 0.5059, 0.2508, 0.3738], ["Ge", 0.7455, 0.0004, 0.3744], ["Si", 0.5036, 0.7522, 0.3749], ["Ge", 0.7479, 0.5005, 0.3743], ["Si", 0.1223, 0.125, 0.3257], ["Ge", 0.3778, 0.375, 0.3257], ["Si", 0.1223, 0.625, 0.3257], ["Ge", 0.3778, 0.875, 0.3257], ["Si", 0.6223, 0.125, 0.3257], ["Ge", 0.8778, 0.375, 0.3257], ["Si", 0.6223, 0.625, 0.3257], ["Ge", 0.8778, 0.875, 0.3257], ["Si", 0.0027, 0.0, 0.2792], ["Ge", 0.2472, 0.25, 0.2792], ["Si", 0.0027, 0.5, 0.2792], ["Ge", 0.2472, 0.75, 0.2792], ["Si", 0.5027, 0.0, 0.2792], ["Ge", 0.7472, 0.25, 0.2792], ["Si", 0.5027, 0.5, 0.2792], ["Ge", 0.7472, 0.75, 0.2792], ["Si", 0.1223, 0.375, 0.2326], ["Ge", 0.3778, 0.125, 0.2326], ["Si", 0.1223, 0.875, 0.2326], ["Ge", 0.3778, 0.625, 0.2326], ["Si", 0.6223, 0.375, 0.2326], ["Ge", 0.8778, 0.125, 0.2326], ["Si", 0.6223, 0.875, 0.2326], ["Ge", 0.8778, 0.625, 0.2326], ["Si", 0.0027, 0.25, 0.1861], ["Ge", 0.2472, 0.0, 0.1861], ["Si", 0.0027, 0.75, 0.1861], ["Ge", 0.2472, 0.5, 0.1861], ["Si", 0.5027, 0.25, 0.1861], ["Ge", 0.7472, 0.0, 0.1861], ["Si", 0.5027, 0.75, 0.1861], ["Ge", 0.7472, 0.5, 0.1861], ["Si", 0.1223, 0.125, 0.1396], ["Ge", 0.3778, 0.375, 0.1396], ["Si", 0.1223, 0.625, 0.1396], ["Ge", 0.3778, 0.875, 0.1396], ["Si", 0.6223, 0.125, 0.1396], ["Ge", 0.8778, 0.375, 0.1396], ["Si", 0.6223, 0.625, 0.1396], ["Ge", 0.8778, 0.875, 0.1396], ["Si", 0.9999, 0.0028, 0.0908], ["Ge", 0.2444, 0.2543, 0.0942], ["Si", 0.0039, 0.5001, 0.0919], ["Ge", 0.2487, 0.7483, 0.0912], ["Si", 0.5025, 0.0009, 0.093], ["Ge", 0.7491, 0.2474, 0.0892], ["Si", 0.5066, 0.4945, 0.095], ["Ge", 0.7436, 0.7514, 0.0937], ["Si", 0.1205, 0.3726, 0.044], ["Ge", 0.3832, 0.1367, 0.0501], ["Si", 0.1269, 0.8819, 0.0444], ["Ge", 0.3836, 0.6123, 0.049], ["Si", 0.62, 0.3769, 0.0438], ["Ge", 0.8756, 0.1225, 0.0382], ["Si", 0.6104, 0.8665, 0.0456], ["Ge", 0.8821, 0.6337, 0.0481], ["Si", 0.0233, 0.2344, 0.9954], ["Ge", 0.2411, 0.0369, 0.0018], ["Si", 0.9847, 0.7741, 0.0018], ["Ge", 0.2779, 0.4708, 0.9994], ["Si", 0.4824, 0.2671, 0.9987], ["Ge", 0.7537, 0.9605, 0.9957], ["Si", 0.5048, 0.7241, 0.9999], ["Ge", 0.7322, 0.5321, 0.0032], ["O", 0.2648, 0.1555, 0.7856], ["Hf", 0.3117, 0.9093, 0.6121], ["Hf", 0.5319, 0.4462, 0.5849], ["O", 0.2667, 0.991, 0.5573], ["Hf", 0.2409, 0.6232, 0.6579], ["Hf", 0.8879, 0.3838, 0.8997], ["O", 0.1223, 0.9944, 0.6344], ["O", 0.7823, 0.8337, 0.6217], ["O", 0.3865, 0.6597, 0.6989], ["Hf", 0.2376, 0.7186, 0.9321], ["Hf", 0.2461, 0.002, 0.8874], ["O", 0.5812, 0.7803, 0.6949], ["O", 0.3374, 0.7364, 0.7763], ["O", 0.4148, 0.3061, 0.5927], ["O", 0.1212, 0.6991, 0.877], ["O", 0.4536, 0.5774, 0.8192], ["O", 0.4044, 0.0722, 0.6238], ["O", 0.6377, 0.6175, 0.4788], ["O", 0.2415, 0.8959, 0.8281], ["Hf", 0.1532, 0.733, 0.8115], ["Hf", 0.3741, 0.548, 0.7573], ["O", 0.3479, 0.3711, 0.7714], ["Hf", 0.2711, 0.3572, 0.6348], ["Hf", 0.114, 0.6411, 0.5624], ["O", 0.3346, 0.6768, 0.8776], ["O", 0.0407, 0.5344, 0.5147], ["O", 0.4898, 0.0189, 0.7185], ["O", 0.7765, 0.1627, 0.7979], ["O", 0.8934, 0.2724, 0.6101], ["O", 0.2898, 0.8658, 0.6832], ["Hf", 0.6731, 0.3075, 0.8314], ["O", 0.6063, 0.6327, 0.5947], ["O", 0.6564, 0.1883, 0.7186], ["O", 0.9955, 0.2777, 0.8559], ["Hf", 0.6276, 0.0342, 0.7779], ["O", 0.8306, 0.3939, 0.6979], ["Hf", 0.14, 0.0184, 0.7881], ["O", 0.7506, 0.3872, 0.7776], ["O", 0.7589, 0.1859, 0.5133], ["O", 0.5075, 0.3605, 0.8548], ["Hf", 0.6187, 0.8119, 0.5749], ["O", 0.9781, 0.9785, 0.5091], ["O", 0.1222, 0.2817, 0.6738], ["O", 0.5638, 0.5459, 0.733], ["Hf", 0.3954, 0.4997, 0.8774], ["O", 0.8887, 0.9703, 0.8868], ["O", 0.7827, 0.2368, 0.8791], ["Hf", 0.9156, 0.1181, 0.8463], ["O", 0.6644, 0.9575, 0.9432], ["O", 0.4925, 0.4695, 0.5193], ["O", 0.8992, 0.0462, 0.6034], ["O", 0.7135, 0.9797, 0.5601], ["O", 0.992, 0.4991, 0.8679], ["O", 0.8143, 0.7386, 0.9019], ["O", 0.8778, 0.3836, 0.4829], ["Hf", 0.1051, 0.4123, 0.8283], ["Hf", 0.4397, 0.8382, 0.7246], ["O", 0.5249, 0.5329, 0.9183], ["Hf", 0.9823, 0.8045, 0.8966], ["O", 0.2023, 0.7218, 0.5144], ["O", 0.0794, 0.7041, 0.6727], ["O", 0.7467, 0.9645, 0.7311], ["O", 0.3744, 0.1374, 0.8774], ["Hf", 0.8806, 0.8528, 0.7676], ["Hf", 0.9057, 0.7049, 0.6448], ["O", 0.7526, 0.9115, 0.8117], ["O", 0.7875, 0.4981, 0.9481], ["O", 0.7369, 0.4661, 0.8644], ["Hf", 0.4419, 0.7792, 0.8363], ["O", 0.1845, 0.5611, 0.7947], ["O", 0.3301, 0.0246, 0.952], ["O", 0.6087, 0.0332, 0.8624], ["O", 0.259, 0.2436, 0.5115], ["Hf", 0.1122, 0.9024, 0.6911], ["O", 0.8828, 0.8648, 0.9795], ["Hf", 0.7188, 0.8923, 0.8776], ["O", 0.3472, 0.9072, 0.4684], ["Hf", 0.3851, 0.2492, 0.8236], ["Hf", 0.815, 0.239, 0.7341], ["O", 0.9148, 0.5501, 0.6114], ["Hf", 0.5028, 0.0503, 0.9169], ["Hf", 0.3427, 0.1504, 0.5583], ["O", 0.8257, 0.6817, 0.7611], ["O", 0.048, 0.707, 0.9592], ["O", 0.1043, 0.0739, 0.854], ["O", 0.6842, 0.339, 0.5818], ["O", 0.4792, 0.8413, 0.6124], ["O", 0.47, 0.0774, 0.5137], ["O", 0.1886, 0.2232, 0.5973], ["O", 0.9019, 0.1308, 0.6873], ["O", 0.0938, 0.8457, 0.7584], ["O", 0.7627, 0.613, 0.6743], ["Hf", 0.8816, 0.9025, 0.5574], ["O", 0.9885, 0.7648, 0.5834], ["O", 0.2556, 0.5409, 0.9458], ["Hf", 0.7996, 0.4249, 0.631], ["O", 0.2501, 0.468, 0.6996], ["O", 0.9605, 0.0333, 0.7872], ["O", 0.3775, 0.3553, 0.9791], ["O", 0.0762, 0.3279, 0.7697], ["O", 0.4097, 0.9039, 0.8861], ["O", 0.6192, 0.4466, 0.6492], ["Hf", 0.7945, 0.991, 0.6666], ["Hf", 0.681, 0.5998, 0.9031], ["O", 0.5143, 0.8877, 0.7873], ["O", 0.6646, 0.1031, 0.6366], ["O", 0.5409, 0.1875, 0.959], ["O", 0.5234, 0.8369, 0.5198], ["O", 0.9643, 0.3052, 0.954], ["O", 0.1453, 0.0624, 0.7223], ["O", 0.6029, 0.747, 0.8673], ["O", 0.4052, 0.5246, 0.6294], ["O", 0.1763, 0.5084, 0.6087], ["O", 0.1454, 0.8886, 0.9231], ["O", 0.367, 0.2589, 0.6847], ["Hf", 0.0411, 0.1648, 0.6319], ["O", 0.9777, 0.7978, 0.8269], ["Hf", 0.5052, 0.1449, 0.673], ["Hf", 0.5524, 0.6184, 0.6637], ["Hf", 0.2165, 0.2776, 0.7324], ["O", 0.9245, 0.8678, 0.6925], ["O", 0.1264, 0.1379, 0.9795], ["O", 0.2638, 0.3746, 0.8582], ["O", 0.5429, 0.1903, 0.799], ["Hf", 0.756, 0.1644, 0.5782], ["O", 0.7786, 0.7773, 0.523], ["Hf", 0.7439, 0.5373, 0.7368], ["O", 0.6307, 0.6563, 0.98], ["O", 0.2394, 0.7371, 0.6041], ["O", 0.3978, 0.7623, 0.9656]]}, "definitions": "The barrier for holes is the channel's valence edge less the insulator's, and that for electrons is the insulator's conduction edge less the channel's. By our own rule, the glass's valence edge passes over one filled level for every 20 anions, which in oxides usually puts it 0.2 to 0.7 eV under the highest, and with nitrogen can put it further. Its conduction edge passes over up to as many empty levels that are spread over fewer than ten atoms.", "run_times": ["r²SCAN and HSE06 on the channel's crystal in our DFT code (8 atoms): 40 s on 16 vCPUs (AMD EPYC).", "melt, quench and vibrations of the glass with PET-MAD, 6 runs (99 atoms): 858 to 1,550 s each on 4 vCPUs (AMD EPYC, Intel Xeon).", "r²SCAN relaxation of the glass in our DFT code, 6 runs (99 atoms): 121 to 575 s each on 16 vCPUs (AMD EPYC, Intel Xeon).", "levels of the glass in our DFT code, once with HSE06 and twice with dielectric-dependent PBE0, 6 runs (99 atoms): 457 to 883 s each on 16 vCPUs (AMD EPYC, Intel Xeon).", "melt and quench of the insulator on the channel with PET-MAD, 10 runs (218 atoms): 521 to 1,100 s each on 16 vCPUs (AMD EPYC, Intel Xeon).", "r²SCAN relaxation of the stack in our DFT code, 10 runs (218 atoms): 183 to 471 s each on 16 vCPUs (AMD EPYC, Intel Xeon)."]}